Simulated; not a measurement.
{"formula": "Y2CuSi", "space_group": "Amm2", "property": "orbital make-up of the electronic states", "method": {"name": "r²SCAN, with Löwdin's projections of the states", "program": "our DFT code", "known_error": "In our tests on 61 crystals, our DFT code and VASP agreed within 0.05 eV on a centre and 1 point on a share nine times in ten, but another choice of orbitals often changes a share by 10 to 60% of itself, and typically moves a centre by 0.1 eV, or by 0.3 for an early metal's d and 0.7 for a metal's p."}, "notes": ["Our DFT code projects the states on free atoms' orbitals, made orthogonal by Löwdin's method, and our own script averages over energy, so counts and shares are approximate.", "A shell's centre is the mean energy of the middle 80% of its filled states, over all its element's atoms, and its marks are the means around their 10% and 90% points. Its count includes its share of the bonds, so a formally empty shell has one too.", "Energies are from the Fermi level, and states are counted down to −12 eV, or −17 for Y 4d and Si 3p. A shell may have gaps between its marks, so its centre is a mean and needn't be a level. Weight in a distant band can pull a mark far out, and the centre too.", "Densities of states are of both spins, and are converged to about 5%, except beside narrow peaks and in dips. Those at the Fermi level are averaged over about 0.1 eV, so beside a steep edge they take in its tail.", "The rest of the states lies in shells that aren't named, such as most elements' outer s, or in no orbital, as between the atoms. Most metals' empty p shells aren't projected on, so their neighbours' counts and shares take in part of that weight.", "The d shell of Y is wide enough to take in part of the neighbours' states, so its weight in the filled states and at the Fermi level can be too high."], "caution": "The crystal's structure or ground state is in some doubt; see the notes after the results.", "structure": {"cell": {"a": 4.074, "b": 4.068, "c": 10.715}, "sites": [["Y", "2a", 0, 0, 0], ["Y", "2b", 0.5, 0, 0.2796], ["Cu", "2a", 0, 0, 0.7041], ["Si", "2b", 0.5, 0, 0.5691]], "relaxed_in": "r²SCAN", "starting_structure": "a calculated one from the Alexandria database"}, "values": {"filled_shells": {"Y 4d": {"electrons_per_atom": 2.0, "centre_eV": -1.83, "lower_mark_eV": -5.4, "upper_mark_eV": -0.3}, "Cu 3d": {"electrons_per_atom": 9.7, "centre_eV": -3.3, "lower_mark_eV": -3.7, "upper_mark_eV": -2.6}, "Si 3p": {"electrons_per_atom": 3.4, "centre_eV": -2.22, "lower_mark_eV": -4.3, "upper_mark_eV": -0.6}}, "states_at_the_fermi_level_per_eV_per_atom": 0.68, "mean_states_per_eV_per_atom_in_ranges_from_the_fermi_level": {"−1.5 to 0 eV": 0.74, "−0.3 to 0 eV": 0.62, "0 to 0.3 eV": 0.7, "0 to 1.5 eV": 0.68}, "shares_at_the_fermi_level_percent": {"Y 4d": 70, "Si 3p": 7, "Cu 3d": 4, "the rest": 18}, "states_at_the_fermi_level_per_eV_per_atom_of_its_element": {"Y 4d": 0.95, "Cu 3d": 0.12, "Si 3p": 0.2}}, "ground_state": {"method": "r²SCAN", "program": "our DFT code", "energy_above_hull_meV_per_atom": 15, "magnetic_order": "ferromagnetic", "kind_of_order_is_decided_in_this_method": false}, "notes_on_the_results": {"notes": ["Within 1.5 eV of the Fermi level the density of states, per eV and atom and averaged over about 0.1 eV, is highest (1.02) at −0.90 eV. Within 1.5 eV of the Fermi level it is lowest (0.54) at the upper end of that range.", "The remaining notes are on the crystal's structure and ground state.", "The magnetic order is undecided, since the lowest states are too close to rank with confidence. DFT often gives a metal weak moments that the real one lacks, so this one's may not be real."]}, "run_times": {"this_property": ["Our DFT code, r²SCAN single point with density of states (4 atoms, 9×9×9 k-mesh, 4,624-point k-mesh for the density of states, spin-polarised): 2.1 min on 16 vCPUs (AMD EPYC)."]}}